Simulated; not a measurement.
{"formula": "ZnBe2Cl6", "space_group": "C2/c", "property": "band gap", "method": {"name": "HSE06, without phonons or spin–orbit coupling, but for the values that name the coupling", "program": "dft"}, "notes": ["HSE06's band edges were sought on its k-mesh, at points where the ground state's bands lie at or near their edges, and where its own levels pointed to a narrower gap. So a place that symmetry doesn't fix is usually taken from those bands, and is only rough.", "Coordinates of k are in the reciprocal axes of the conventional cell."], "structure": {"cell": {"a": 12.336, "b": 12.627, "c": 5.787, "beta": 114.39}, "sites": [["Zn", "4e", 0, 0.2137, 0.25], ["Be", "8f", 0.2205, 0.4226, 0.331], ["Cl", "8f", 0.1064, 0.1064, 0.587], ["Cl", "8f", 0.12, 0.3034, 0.109], ["Cl", "8f", 0.1791, 0.4367, 0.6348]], "relaxed_in": "r²SCAN", "starting_structure": "a calculated one from the Alexandria database"}, "values": {"band_gap_eV": 6.53, "gap_type": "indirect", "valence_top_at": "near k = (0.61, 0.06, −0.19)", "conduction_bottom_at": "Γ", "least_direct_gap_eV": 6.58, "least_direct_gap_at": "Γ", "band_gap_with_spin_orbit_eV": 6.53}, "ground_state": {"method": "r²SCAN", "program": "dft", "energy_above_hull_meV_per_atom": 15, "band_gap_eV": 5.62, "magnetic_order": "none"}, "notes_on_the_results": {"notes": ["Spin–orbit coupling doesn't change the gap in r²SCAN on this structure, and so is taken not to change HSE06's."], "on_the_method": {"known_error": "In our tests on 19 halides to which it gave over 6 eV, HSE06 was 2 eV narrower than the measured gap on average."}}, "run_times": {"this_property": ["HSE06 single point with band energies (18 atoms, 18 k-points, bands at 5 k-points): 29 s on 16 vCPUs (Intel Xeon).", "r²SCAN+SOC single point with band energies (18 atoms, 24 k-points, with a search for the band edges over many further k-points): 29 s on 16 vCPUs (Intel Xeon).", "Together these used 15 vCPU-minutes.", "Of these, the runs added for a study of the band edges with spin–orbit coupling (methods run: r²SCAN+SOC) used 7.7 vCPU-minutes.", "A calculation may also rest on runs that weren't added for it."]}}